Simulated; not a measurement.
{"formula": "RbFePuS3", "space_group": "P2_1/m", "property": "relaxed structure and formation energy", "method": {"name": "r²SCAN+rVV10", "program": "dft", "known_error": "On compounds of Pa to Cm in our tests, with or without rVV10, it missed over 50 measured formation enthalpies by 0.07 to 0.08 eV per atom and 147 volumes by 2.2% on average."}, "notes": ["The values with spin–orbit coupling rest on a further run, with no atom moved and the spins started along c. All the others leave it out. With Pa to Cm we haven't tested the coupling's effect on the formation energy against measurement, and it can differ much between functionals and between programs.", "The hull is built from a list of measured and predicted phases of these elements, in the same method. Most of those were relaxed by a learned potential and then loosely by DFT, which in a few left the potential's cell as it was.", "In our tests the cohesive energies of 22 transition metals missed by 0.4 eV per atom on average, and a compound carries its elements' errors in proportion.", "In our tests the cohesive energies of Th to Cm missed by up to 1 eV per atom.", "The density takes Pu's mass number as 244.", "A label such as S1 counts that element's sites, in the structure's order.", "Our list of phases has no other structure of this formula, so none was compared.", "A partly filled 5f shell has several states in r²SCAN, and a calculation can end in one that is up to 0.1 eV per atom above the lowest, with another gap and another ranking of the magnetic orders.", "The moments on plutonium are the spins alone, without the orbital moment, which opposes the spin and is usually as large or larger. The real moments on plutonium, and their order, may be quite different, or they may vanish. With five 5f electrons plutonium's real moment is about 1 μB at most, and with six it is zero, so a larger spin here doesn't mean a larger real moment.", "Plutonium has no stable isotope, so this crystal is radioactive.", "r²SCAN+rVV10 can give a metal moments that are too large, or that the real one lacks, and can choose the wrong order.", "r²SCAN puts the magnetic metals Cr, Fe and Co too low in energy beside many of their compounds, so this crystal's energy above the hull may be too high."], "caution": "Some of these results are doubtful; see the notes after them.", "values": {"formation_energy_eV_per_atom": -1.472, "energy_above_hull_meV_per_atom": 37, "cohesive_energy_eV_per_atom": 4.59, "band_gap_eV": 0.0, "states_at_fermi_level_per_eV_per_atom": 0.12, "unenhanced_sommerfeld_coefficient_mJ_per_K2_per_mol_of_atoms": 0.28, "density_g_per_cm3": 4.97, "volume_Å3_per_atom": 26.79, "magnetic_order": "ferrimagnetic", "kind_of_order_is_decided_in_this_method": false, "net_moment_μB_per_formula_unit": 1.0, "formation_energy_with_spin_orbit_eV_per_atom": -1.466, "band_gap_with_spin_orbit_eV": 0.0, "states_at_fermi_level_with_spin_orbit_per_eV_per_atom": 0.15, "dimensions_of_bonding": 3, "is_polar": false, "nearest_neighbours_Å": {"Fe–S": 2.28, "Pu–S": 2.75, "Rb–S": 3.32}, "neighbours": {"Rb": "7 S (2 at 3.32, 1 at 3.42 and 4 at 3.43 Å)", "Fe": "4 S (1 at 2.28, 1 at 2.32 and 2 at 2.43 Å) and 2 Fe at 2.65 Å [FeS₄ tetrahedron]", "Pu": "6 S at 2.75 to 2.82 Å [PuS₆ octahedron, angles 85 to 96°]", "S1": "1 Fe at 2.28 Å, 2 Pu at 2.78 Å and 3 Rb (1 at 3.42 and 2 at 3.43 Å)", "S2": "3 Pu (2 at 2.75 and 1 at 2.76 Å) and 2 Rb at 3.32 Å", "S3": "3 Fe (1 at 2.32 and 2 at 2.43 Å), 1 Pu at 2.82 Å and 2 Rb at 3.43 Å"}, "shortest_distances_of_other_pairs_Å": {"Fe–Pu": 3.44, "Rb–Fe": 3.87, "Rb–Rb": 3.98, "Pu–Pu": 3.98}, "lowest_mixture_of_other_formulas": [{"formula": "RbFe2S3", "space_group": "Cmcm", "share_of_atoms": 0.4, "formation_energy_eV_per_atom": -0.923, "structure_is_from": "the Materials Project"}, {"formula": "RbPuS2", "space_group": "R-3m", "share_of_atoms": 0.4, "formation_energy_eV_per_atom": -1.953, "structure_is_by_analogy": true}, {"formula": "Pu2S3", "space_group": "Pnma", "share_of_atoms": 0.167, "formation_energy_eV_per_atom": -2.157, "structure_is_by_analogy": true}, {"formula": "Fe", "share_of_atoms": 0.033}], "energy_above_that_mixture_meV_per_atom": 37}, "structure": {"cell": {"a": 9.122, "b": 3.982, "c": 9.297, "beta": 107.78}, "sites": [["Rb", "2e", 0.1988, 0.25, 0.2283], ["Fe", "2e", 0.0713, 0.25, 0.5884], ["Pu", "2e", 0.6666, 0.25, 0.1578], ["S", "2e", 0.1214, 0.25, 0.8446], ["S", "2e", 0.5422, 0.25, 0.8468], ["S", "2e", 0.8068, 0.25, 0.4731]], "relaxed_in": "r²SCAN+rVV10", "before_relaxation": {"source": "a calculated one from the Alexandria database", "space_group": "P2_1/m", "cell": {"a": 9.093, "b": 3.987, "c": 9.429, "beta": 109.81}, "sites": [["Rb", "2e", 0.2054, 0.25, 0.2354], ["Fe", "2e", 0.079, 0.25, 0.5914], ["Pu", "2e", 0.6733, 0.25, 0.1583], ["S", "2e", 0.1239, 0.25, 0.8463], ["S", "2e", 0.5347, 0.25, 0.8519], ["S", "2e", 0.8069, 0.25, 0.4669]]}}, "notes_on_the_results": {"notes": ["DFT reaches this structure both by itself and after a learned potential has taken the relaxation's first steps. No distortion of lower symmetry was looked for, except any that an order of spins or orbitals brings, so the crystal may be unstable against one.", "The states at the Fermi level are averaged over about 0.1 eV. Its bands overlap so little that this average may be what gives it most of them, so they and the Sommerfeld coefficient are only rough.", "Through its 4 S, Fe shares edges with 2 Fe and 2 Pu, and corners with 2 Fe (Fe–S–Fe 110°) and 1 Pu. Through its 6 S, Pu shares edges with 2 Fe and 4 Pu, and a corner with 1 Fe. That count leaves out Rb.", "The formation energy is relative to bcc Rb, ferromagnetic bcc Fe, distorted δ-Pu (not its usual form, antiferromagnetic in r²SCAN+rVV10, unlike the real metal) and orthorhombic S₈.", "The magnetic order is undecided, since the lowest states are too close to rank with confidence.", "Any gap is under 0.05 eV, as the valence and conduction bands touch or nearly do. They are at most 0.04 eV apart. r²SCAN puts the filled 5f levels of plutonium too high and the empty ones too low, which can close a gap, and then makes its magnetic order unreliable.", "With spin–orbit coupling any gap is at most 0.02 eV.", "Its bands, in r²SCAN+rVV10, touch or overlap only slightly, and that functional can close a real gap."]}, "run_times": {"relaxation_and_ground_state": ["The learned potential PET-OMat, first guess at the structure, which DFT may not use (12 atoms): 11 s on 4 vCPUs (AMD EPYC).", "r²SCAN+rVV10 single point, 2 runs (12 atoms, spin-polarised): 2.1 min (36 k-points) and 8.7 min (32 k-points) on 4 vCPUs (Intel Xeon).", "r²SCAN+rVV10 single point, 33 runs (spin-polarised): from 42 s (12 atoms, 150 k-points, light settings) to 16 min (24 atoms, 80 k-points, light settings) on 16 vCPUs, summing to 93 min.", "r²SCAN+rVV10 relaxation, 6 runs (spin-polarised): from 3.1 min (12 atoms, 48 k-points, 5 steps) to 35 min (24 atoms, 64 k-points, 6 steps) on 16 vCPUs, summing to 74 min.", "r²SCAN+rVV10 single point with band energies, 3 runs (12 atoms, 288 k-points, spin-polarised): from 2.5 min (bands at 1 k-point) to 3.9 min (bands at 216 k-points) on 16 vCPUs (Intel Xeon), summing to 9.7 min.", "r²SCAN+rVV10 single point with density of states (12 atoms, 70 k-points, 560-point k-mesh for the density of states, spin-polarised): 76 s on 16 vCPUs (Intel Xeon).", "r²SCAN+rVV10+SOC single point with density of states (12 atoms, 70 k-points, 560-point k-mesh for the density of states): 12 min on 16 vCPUs (Intel Xeon).", "r²SCAN+rVV10+SOC single point with band energies (12 atoms, 70 k-points, bands at 18 k-points): 6.3 min on 16 vCPUs (Intel Xeon).", "Together these used 53 vCPU-hours."]}}